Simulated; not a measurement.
{"material": "I4/mmm WSi₂(001) on Fm-3m NdTe(100)", "family": "joints between two conductors", "design": {"substrate": "NdTe", "film": "WSi2", "fit": 1}, "method": "One abrupt interface between two stoichiometric slabs in vacuum, at 0 K, with the film strained to the substrate. Indices are on the axes of each space group's standard setting. Each crystal was relaxed beforehand in r²SCAN+rVV10 in VASP. The learned potential PET-MAD ranked its faces and endings, and with D3 chose the arrangement, and but for magnetic metals and some other magnets set the film's thinning and inner displacements and each slab's far face, which DFT holds as they are. r²SCAN+rVV10 in our DFT code (PAW, 480 eV, dipole correction) relaxed up to 6 Å on each side of the interface, and the same atoms of each slab alone, for up to three pairs of endings. The values are those of the pair with the highest work of separation less the cost of its two cuts, which is the potential's less what the bare slabs gain in DFT.", "check_against_measurements": {"summary": "The works were compared with published values for 30 pairs. The 6 pairs of solid elements, whose values rest on estimated surface energies, were 0.27 J/m² off (root mean square), but the 24 of a metal on a carbide, nitride or boride, mostly measured as liquid drops and then raised by 28% (the median by which the solid metals' calculated surface energies exceed their liquids' measured surface tensions), were 1.3 J/m² too high on average, and their differences hardly beat predicting none (1.15 against 1.26 J/m²). The work functions of 41 faces, nearly all of elements, were 0.31 eV off, and 0.11 eV too low on average. Works between other compounds, and the distance, are unchecked. About a fifth of the library was added after this comparison: most of its magnets, ordered alloys and semimetals, every crystal of over 24 atoms, and those with Pr, Nd or a noble gas.", "properties": {"work of separation": {"bar": "missed, with an error in a change of 1.18 J/m², against a bar of 0.45 and 1.44 for predicting no change", "least_change_taken_as_resolved": "1.45 J/m²"}, "contact potential": {"bar": "missed, with an error in a change of 0.41 eV, against a bar of 0.30 and 0.82 for predicting no change", "least_change_taken_as_resolved": "0.45 eV"}}}, "warnings": ["The 4f electrons of Nd are held in the core, as for a trivalent atom, by pslibrary's PAW files with an added f projector that was set by agreement with VASP.", "Nothing tests how far the two crystals would react in time, or whether this interface could be grown. Other faces, endings or oxygen contents can give very different values."], "substrate": {"formula": "NdTe", "space_group": "Fm-3m", "lattice_lengths_A": [6.339, 6.339, 6.339], "face": "(100)", "cells_in_the_ending": 1, "outer_planes_before_relaxing": "NdTe, NdTe at 3.2 Å", "on_the_relaxed_bare_face": "each element's outermost atom lies at a depth of 0.0 Å for Te and 0.6 Å for Nd", "bare_work_function_eV": 3.09}, "film": {"formula": "WSi2", "space_group": "I4/mmm", "lattice_lengths_A": [3.204, 3.204, 7.795], "face": "(001)", "cells_in_the_ending": 1, "outer_planes_before_relaxing": "Si, W at 1.3 Å, Si at 2.6 Å", "on_the_relaxed_bare_face": "each element's outermost atom lies at a depth of 0.0 Å for Si and 1.3 Å for W", "note": "The lattice lengths are the unstrained crystal's, and the bare levels the strained film's.", "bare_work_function_eV": 4.66}, "fit": "2 cells of WSi₂(001) on 1 of NdTe(100), with [1-10] along [011], in 20.1 Å² and 26 atoms; the film is strained by −1.1% and −1.1% in the plane and +0.6% along its normal", "values": {"work_of_separation_J_per_m2": 2.27, "shortest_distance_across_A": 3.12, "contact_potential_eV": 1.57}, "standard_errors": {}, "definitions": {"work_of_separation_J_per_m2": "The energy to part the interface into two relaxed slabs, with the film still strained.", "shortest_distance_across_A": "The shortest distance between an atom of the substrate and one of the film.", "contact_potential_eV": "The film's work function less the substrate's, on the bare faces that join."}, "search": ["the learned potential PET-MAD, with D3's dispersion, relaxed 32 placings, and has a work of separation of 2.30 J/m² for this one", "NdTe ends, before relaxing and in one cell of its face, in NdTe, NdTe at 3.2 Å", "WSi₂ ends, before relaxing and in one cell of its face, in Si, W at 1.3 Å, Si at 2.6 Å", "the potential has no spin, and was given La in place of Nd"], "other_endings": [], "bonding": "shortest distance across 3.12 Å (Si–Nd, the film's atom first); contacts within 1.17 times their covalent radii and 0.7 Å of both atoms' shortest: Si–Nd 19.9 per nm² at 3.12 Å, W–Nd 5.0 per nm² at 3.51 Å", "structure": {"cell_A": [[4.482, 0.0, 0.0], [0.0, 4.482, 0.0], [0.0, 0.0, 38.4]], "symbols": "Nd Te Nd Te Nd Te Nd Te Si W Si Si W Si Si W Si Si W Si Si W Si Si W Si", "substrate_atoms": 8, "positions_from_the_learned_potential_A": [[2.25, 2.24, 7.9], [0.0, 4.48, 7.45], [0.0, 4.48, 10.81], [2.24, 2.24, 10.99], [2.25, 2.24, 14.17], [0.01, 0.0, 14.19], [0.01, 0.0, 18.29], [2.25, 2.24, 17.3], [2.26, 0.01, 30.95], [2.26, 2.25, 29.65], [2.26, 0.0, 28.4], [2.26, 2.24, 27.09], [2.25, 0.01, 25.79], [2.26, 2.24, 24.48], [2.26, 0.0, 23.16], [2.26, 2.24, 21.93], [2.26, 0.01, 20.56], [0.02, 2.25, 30.95], [0.02, 0.01, 29.65], [0.02, 2.24, 28.4], [0.01, 0.0, 27.09], [0.01, 2.25, 25.79], [0.01, 0.0, 24.48], [0.02, 2.24, 23.16], [0.02, 0.0, 21.89], [0.02, 2.24, 20.56]], "relaxed_positions_A": [[2.25, 2.24, 7.9], [0.0, 4.48, 7.45], [0.0, 4.48, 10.81], [2.24, 2.24, 10.99], [2.25, 2.24, 14.13], [0.0, -0.0, 14.1], [0.01, 0.0, 18.37], [2.25, 2.24, 17.25], [2.26, 0.0, 30.93], [2.26, 2.24, 29.62], [2.26, 0.0, 28.37], [2.25, 2.24, 27.06], [2.25, 0.0, 25.76], [2.25, 2.25, 24.44], [2.25, 0.0, 23.13], [2.25, 2.25, 21.86], [2.25, 0.0, 20.54], [0.02, 2.24, 30.93], [0.02, 0.0, 29.62], [0.02, 2.24, 28.37], [0.01, 0.0, 27.06], [0.01, 2.25, 25.76], [0.01, 0.0, 24.44], [0.01, 2.25, 23.13], [0.01, 0.0, 21.87], [0.01, 2.24, 20.54]], "largest_force_eV_per_A": 0.026}, "run_times": ["structure search with the learned potential PET-MAD and D3 (26 atoms): 66 s on 16 vCPUs (AMD EPYC).", "r²SCAN+rVV10 relaxation of a slab in our DFT code, 3 runs (8 to 26 atoms): 29 to 34 s each on 16 vCPUs (AMD EPYC).", "r²SCAN+rVV10 single point of a slab in our DFT code, 3 runs (8 to 26 atoms): 11 to 27 s each on 16 vCPUs (AMD EPYC)."]}